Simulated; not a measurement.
{"formula": "Rb2NaMgF6", "space_group": "Fm-3m", "property": "optical response and colour of a metal", "method": {"name": "r²SCAN", "program": "dft", "known_error": "In our tests on 21 metals, its reflectance near 633 nm missed the measured one by 4 percentage points in the median, but by 19 to 28 in copper, TiN and AuAl₂, and in an earlier test by 38 in VN."}, "notes": ["The spectrum is that of independent particles, without local fields or spin–orbit coupling. The free electrons' damping isn't calculated, but taken as 0.1 eV. The transitions between bands are smeared by 0.1 eV, and their lifetimes, which would smooth peaks and dips, are left out.", "A reflectance is a flat surface's at normal incidence, and the colour is that of its mirror reflection in daylight. They and ε are means over polarisations. The film is free-standing and has that mean ε, and the sunlight is AM1.5G. The sphere is far smaller than the wavelength, and a value for a range is a mean over photon energy.", "These are the figures of the magnetic order that is given, and can change much with that order. The plasma energy and colour can be far off if the moments are false.", "The lowest plasmon is taken as the first energy at which ε₁ rises through zero with an ε₂ under 2, or under 5 if that zero is sharp. The strongest peak of energy loss can lie far higher.", "The remaining notes are on the crystal's structure and ground state.", "r²SCAN can give a metal moments that are too large, or that the real one lacks, and can choose the wrong order."], "caution": "The crystal's structure or ground state is in some doubt; see the notes after the results.", "values": {"unscreened_plasma_energy_of_free_electrons_eV": 1.04, "lowest_plasmon_eV": 1.04, "interband_onset_eV": null, "width_of_clear_window_above_plasmon_eV": 10.18, "reflectance_percent": {"450 nm": 2, "550 nm": 1, "633 nm": 0, "650 nm": 0}, "permittivity_at_633_nm": {"ε1": 1.2, "ε2": 0.05}, "interband_ε2": {"0.5 eV": 2.7, "0.75 eV": 0.89, "1 eV": 0.32, "1.25 eV": 0.11, "1.5 eV": 0.63, "2 eV": 0.02, "3 eV": 0.0, "5 eV": 0.0}, "colour_CIELAB": {"L*": 9, "a*": -4, "b*": -9, "C*": 10}, "sunlight_absorbed_by_an_opaque_piece_percent": 91, "daylight_through_a_10_nm_film_percent": 100, "absorption_of_a_small_sphere_in_water_um2_per_um3": {"400 to 700 nm": 0.34, "700 to 1350 nm": 3.5}, "mean_interband_ε2_from_800_to_2500_nm": 0.69}, "structure": {"cell": {"a": 8.457}, "sites": [["Rb", "8c", 0.25, 0.25, 0.25], ["Na", "4a", 0, 0, 0], ["Mg", "4b", 0.5, 0.5, 0.5], ["F", "24e", 0.2668, 0, 0]], "relaxed_in": "r²SCAN", "starting_structure": "a calculated one from the Alexandria database"}, "ground_state": {"method": "r²SCAN", "program": "dft", "energy_above_hull_meV_per_atom": 38, "magnetic_order": "ferromagnetic", "kind_of_order_is_decided_in_this_method": false}, "notes_on_the_results": {"notes": ["With the transitions between bands, the lowest plasmon lies at 1.04 eV, where the mean ε₁ rises through zero and ε₂, with the free electrons' part, is 0.35.", "Up to 8 eV, the mean ε₂ of the transitions between bands has local peaks of 0.64 at 1.5 eV and 0.15 at 6.7 eV. It is already over 1 at 0.3 eV, the lowest energy that is looked at, so no onset is given. But it falls under 1 higher up. Counting only energies below 5 eV, it stays there longest from 0.89 eV, and that stretch ends at 11.22 eV. It stays under 1 from the plasmon up to 11.22 eV, which is a clear window of 10.18 eV.", "Between 0.5 and 5 eV, a small sphere of it in water absorbs with its most prominent peak at 0.62 eV, where its cross-section for each volume is 42 μm² per μm³ and ε is −3.1 + 1.5i. The sphere's plasmon needs ε₁ near −3.5 and a small ε₂.", "The remaining notes are on the crystal's structure and ground state.", "The magnetic order is undecided, since the lowest states are too close to rank with confidence.", "The crystal's carriers and moments are those of holes in its anions' p bands. A functional without exact exchange spreads such holes too far, and so can a hybrid on the same symmetric structure. A real crystal would probably trap them, on single anions or in bonds between two, and not be a magnetic metal."]}, "run_times": {"this_property": ["r²SCAN single point with independent-particle optics (10 atoms, 864 k-points, 87 bands, k·p interpolation between the k-points, spin-polarised): 53 s on 4 vCPUs (Intel Xeon)."]}}